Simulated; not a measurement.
{"material": "Ga(010) on LiNbO₃(11−20) (lithium niobate structure)", "family": "metal films on oxides and halides", "design": {"metal": "Ga(010)", "substrate": "LiNbO3(11-20)"}, "interface": "Ga(010) on LiNbO₃(11−20) (lithium niobate structure)", "metal_structure": "α-gallium", "model": "A clean film on a clean face, at 0 K. It is strained to a common cell with at least six of its atoms to a layer, and never to a smaller one or a multiple of that, even where the two lattices match, so it usually meets the face at many different sites. The work of adhesion is the work to part them, or twice the metal's surface energy if that is less. The contact angle follows from it by the Young–Dupré equation.", "method": "r²SCAN+rVV10 with PAW at 450 eV, in the DFT code. The learned potential PET-MAD searched for the face's reconstruction and the film's placing, and DFT relaxed the lowest that it found, with the ceramic's lower half held and the film's outer layers rigid. There is no dipole correction. Each material's crystal and surface energy, and an insulator's band edges, were calculated once beforehand, and aren't among this design's timed runs.", "check_against_measurements": {"summary": "The work of adhesion was compared with published wetting, mostly read at second hand (Harding 1970, Ogino 1973, Li 1992, Gladkikh 2015, and others). Nearly all is of liquid drops, whose works were divided by 0.78, the median ratio of the liquids' measured tensions to the calculated surface energies. On 46 pairs, changes were 0.73 J/m² off, against 0.84 for predicting none, but changes of substrate alone were no better than predicting none, and Fe, Co and Ni on silica came out about 1 J/m² too low. So the least change is supported only for a change of metal. A single contact angle, fitted to all pairs, does better, at 0.60. Pairs that reacted in the laboratory were left out, though some are allowed here, such as Ti on MgO. The angle was not scored, and the height and the barrier are unchecked. Three pairs that were found later, on Y₂O₃ and BaTiO₃, were missed by 0.4 to 0.6 J/m², and leave those figures nearly as they are. Only 16 of the listed crystals were compared, so the rest are unchecked, as are films of Sb, Bi and compounds.", "properties": {"work of adhesion": {"bar": "missed, with an error in a change of 0.73 J/m² where at most 0.45 was allowed, and 73% of signs right where 80% were needed", "least_change_taken_as_resolved": "0.8 J/m²"}}, "failed": {"a work of adhesion's change between two substrates": "an error in a change of 0.68 J/m², against a bar of 0.45 and 0.60 for predicting no change"}}, "warnings": ["A barrier below about 1 eV may be no barrier at all, since r²SCAN's Fermi level stops near its own conduction edge, which lies up to 0.8 eV below HSE06's.", "There is no Hubbard U, and no spin unless the metal is a magnet, so electrons that pass to the oxide's cations are poorly described."], "caution": "Some of these results are doubtful; see the notes after them.", "work_of_adhesion_J_per_m2": 0.77, "work_to_part_J_per_m2": 0.77, "work_to_part_before_sides_relax_J_per_m2": 1.42, "work_to_part_by_PET_MAD_J_per_m2": 0.69, "given_back_as_sides_relax_J_per_m2": {"film": 0.15, "ceramic": 0.49}, "contact_angle_degrees": 114, "metal_surface_energy_J_per_m2": 1.32, "ceramic_surface_energy_mean_of_both_faces_J_per_m2": 1.41, "first_layer_above_highest_ceramic_atom_angstrom": 1.69, "first_layer_to_nearest_ceramic_atom": {"Ga–O": {"least_angstrom": 1.94, "mean_angstrom": 2.57, "film_atoms": 12, "film_atoms_near_the_least": 6, "near_means_within_angstrom": 0.35}, "Ga–Li": {"least_angstrom": 2.75, "mean_angstrom": 3.27, "film_atoms": 12, "film_atoms_near_the_least": 6, "near_means_within_angstrom": 0.35}, "Ga–Nb": {"least_angstrom": 2.9, "mean_angstrom": 3.35, "film_atoms": 12, "film_atoms_near_the_least": 6, "near_means_within_angstrom": 0.35}}, "in_the_top_angstrom_of_a_cell_of_the_bare_face": "3 O, 2 Li and 2 Nb", "area_angstrom2": 122.6, "film_principal_strains": [0.0277, -0.0071], "angle_as_laid_between_film_shortest_in_plane_bond_and_face_shortest_repeat_degrees": 22.9, "k_mesh": [3, 2, 1], "electron_barrier_with_HSE06_edges_eV": 0.62, "ceramic_HSE06_gap_on_its_mesh_eV": 5.07, "barrier_range_over_the_middle_atoms_eV": 0.71, "barrier_definition": "The bulk's HSE06 conduction edge, lined up on the electrostatic potential at the slab's middle atoms, less the slab's r²SCAN+rVV10 Fermi level. The range is the span of those atoms' line-ups. That span is between single sites of a thin, relaxed slab, and isn't the mean's error. In 173 test designs the innermost atoms alone moved the mean by at most about 0.25 eV.", "bulk_HSE06_and_r2SCAN_edges_seconds_on_16_CPUs": 8, "crystals": ["LiNbO₃ is indexed in R3c, with a = 5.114 Å, c = 13.845 Å, as DFT relaxed it. It started from the Crystallography Open Database's entry 2101175, which PET-MAD relaxed first.", "Ga is indexed in Cmce, with a = 4.461 Å, b = 7.564 Å, c = 4.491 Å, as DFT relaxed it."], "structure_relaxed_by_PET_MAD": {"cell_angstrom": [[-6.98, 5.455, 0.0], [-8.525, -10.909, 0.0], [0.0, 0.0, 31.398]], "elements": ["O", "O", "O", "O", "O", "O", "O", "O", "O", "Li", "Li", "Li", "Li", "Li", "Li", "Nb", "Nb", "Nb", "Nb", "Nb", "Nb", "O", "O", "O", "O", "O", "O", "O", "O", "O", "O", "O", "O", "O", "O", "O", "O", "O", "O", "Li", "Li", "Li", "Li", "Li", "Li", "Nb", "Nb", "Nb", "Nb", "Nb", "Nb", "O", "O", "O", "O", "O", "O", "O", "O", "O", "O", "O", "O", "O", "O", "O", "O", "O", "O", "Li", "Li", "Li", "Li", "Li", "Li", "Nb", "Nb", "Nb", "Nb", "Nb", "Nb", "O", "O", "O", "O", "O", "O", "O", "O", "O", "O", "O", "O", "O", "O", "O", "O", "O", "O", "Li", "Li", "Li", "Li", "Li", "Li", "Nb", "Nb", "Nb", "Nb", "Nb", "Nb", "O", "O", "O", "O", "O", "O", "O", "O", "O", "Ga", "Ga", "Ga", "Ga", "Ga", "Ga", "Ga", "Ga", "Ga", "Ga", "Ga", "Ga", "Ga", "Ga", "Ga", "Ga", "Ga", "Ga", "Ga", "Ga", "Ga", "Ga", "Ga", "Ga", "Ga", "Ga", "Ga", "Ga", "Ga", "Ga", "Ga", "Ga", "Ga", "Ga", "Ga", "Ga", "Ga", "Ga", "Ga", "Ga", "Ga", "Ga", "Ga", "Ga", "Ga", "Ga", "Ga", "Ga", "Ga", "Ga", "Ga", "Ga", "Ga", "Ga", "Ga", "Ga", "Ga", "Ga", "Ga", "Ga", "Ga", "Ga", "Ga", "Ga", "Ga", "Ga", "Ga", "Ga", "Ga", "Ga", "Ga", "Ga"], "positions_angstrom": [[-12.643, -4.038, 5.5], [-4.633, 1.416, 5.5], [-5.148, -4.038, 5.5], [-9.131, -0.36, 5.59], [-9.646, -5.815, 5.59], [-1.636, -0.36, 5.59], [-7.847, -7.826, 5.725], [-6.816, 3.083, 5.725], [-7.332, -2.372, 5.725], [-8.387, -10.443, 6.167], [-7.357, 0.466, 6.167], [-7.872, -4.988, 6.167], [-11.512, -5.349, 6.216], [-3.502, 0.106, 6.216], [-10.997, 0.106, 6.216], [-9.098, -1.906, 6.498], [-9.613, -7.36, 6.498], [-1.603, -1.906, 6.498], [-13.027, -2.584, 6.416], [-5.017, 2.871, 6.416], [-5.532, -2.584, 6.416], [-11.084, -1.994, 6.51], [-11.599, -7.449, 6.51], [-3.589, -1.994, 6.51], [-6.34, -5.956, 7.259], [-13.835, -5.956, 7.259], [-5.825, -0.501, 7.259], [-8.891, -3.874, 7.388], [-9.406, -9.328, 7.388], [-8.376, 1.581, 7.388], [-8.597, -1.205, 8.132], [-9.112, -6.659, 8.132], [-1.102, -1.205, 8.132], [-13.429, -3.222, 8.112], [-5.418, 2.232, 8.112], [-5.934, -3.222, 8.112], [-11.375, -4.878, 8.302], [-3.365, 0.577, 8.302], [-3.88, -4.878, 8.302], [-11.607, -2.791, 9.195], [-3.597, 2.664, 9.195], [-4.112, -2.791, 9.195], [-8.176, -8.136, 9.07], [-7.146, 2.773, 9.07], [-7.661, -2.682, 9.07], [-13.389, -5.2, 8.887], [-5.379, 0.254, 8.887], [-5.894, -5.2, 8.887], [-9.587, -4.782, 8.903], [-1.577, 0.672, 8.903], [-9.072, 0.672, 8.903], [-8.118, -10.308, 9.646], [-7.087, 0.601, 9.646], [-7.602, -4.854, 9.646], [-9.742, -3.182, 9.888], [-10.257, -8.636, 9.888], [-9.227, 2.273, 9.888], [-5.348, -6.616, 9.973], [-12.843, -6.616, 9.973], [-4.833, -1.161, 9.973], [-12.634, -3.859, 10.586], [-4.598, 1.568, 10.599], [-5.105, -3.894, 10.589], [-9.476, -0.444, 10.681], [-10.031, -5.879, 10.68], [-2.01, -0.424, 10.674], [-7.883, -7.53, 10.967], [-6.83, 3.313, 10.922], [-7.332, -2.14, 10.964], [-15.498, -5.303, 11.447], [-7.323, 0.012, 11.388], [-7.93, -5.309, 11.537], [-11.838, -5.451, 11.426], [-3.851, 0.012, 11.518], [-4.299, -5.426, 11.488], [-9.326, -2.11, 11.55], [-9.895, -7.518, 11.606], [-1.821, -2.062, 11.537], [-13.096, -2.344, 11.535], [-5.096, 3.003, 11.63], [-5.565, -2.423, 11.62], [-11.112, -2.116, 12.158], [-11.674, -7.539, 12.275], [-3.578, -2.166, 12.224], [-6.207, -5.867, 12.541], [-13.842, -5.899, 12.371], [-5.68, -0.462, 12.416], [-8.783, -3.868, 12.627], [-9.404, -9.298, 12.52], [-8.214, 1.519, 12.425], [-8.695, -1.259, 13.225], [-9.206, -6.594, 13.253], [-1.153, -1.175, 13.183], [-13.445, -3.097, 13.283], [-5.561, 2.24, 13.315], [-5.912, -3.18, 13.326], [-11.418, -4.823, 13.445], [-3.393, 0.629, 13.473], [-3.76, -4.722, 13.618], [-11.549, -2.669, 13.925], [-12.011, -7.916, 14.355], [-4.008, -2.668, 14.114], [-8.278, -8.098, 14.076], [-7.185, 3.014, 14.238], [-7.67, -2.671, 14.074], [-13.462, -5.033, 13.932], [-5.368, 0.254, 14.136], [-5.688, -5.165, 14.197], [-9.656, -4.794, 14.05], [-1.613, 0.612, 13.985], [-8.853, 0.579, 13.847], [-15.144, -4.76, 14.626], [-7.1, -0.026, 14.736], [-7.492, -4.821, 14.99], [-9.999, -3.189, 15.051], [-10.35, -8.776, 15.17], [-8.638, 1.904, 15.201], [-4.974, -6.632, 15.079], [-12.98, -6.319, 15.207], [-4.588, -1.116, 15.16], [-20.346, -9.323, 16.665], [-17.116, -6.304, 16.638], [-22.541, -13.98, 16.673], [-17.273, -12.283, 17.972], [-13.645, -9.15, 16.692], [-18.935, -16.703, 16.685], [-19.258, -12.972, 16.475], [-16.581, -9.118, 17.029], [-21.732, -16.634, 17.08], [-22.776, -10.162, 16.954], [-20.023, -6.447, 17.09], [-25.342, -13.909, 16.971], [-18.533, -8.168, 18.271], [-15.574, -4.846, 18.3], [-21.366, -12.114, 18.232], [-15.13, -10.857, 18.267], [-12.021, -7.609, 18.3], [-17.847, -14.89, 18.346], [-19.186, -10.688, 18.488], [-14.991, -7.387, 18.239], [-20.425, -14.735, 18.258], [-21.942, -8.042, 18.326], [-18.481, -4.7, 18.318], [-23.971, -12.118, 18.344], [-18.283, -11.627, 20.691], [-15.441, -7.991, 20.691], [-21.125, -15.264, 20.691], [-21.773, -8.9, 20.691], [-18.931, -5.264, 20.691], [-24.615, -12.536, 20.691], [-20.966, -11.464, 20.691], [-18.124, -7.827, 20.691], [-23.807, -15.1, 20.691], [-17.476, -14.191, 20.691], [-14.634, -10.554, 20.691], [-20.317, -17.827, 20.691], [-16.862, -9.809, 22.116], [-14.02, -6.173, 22.116], [-19.704, -13.446, 22.116], [-20.352, -7.082, 22.116], [-17.51, -3.445, 22.116], [-23.194, -10.718, 22.116], [-19.545, -9.645, 22.116], [-16.703, -6.009, 22.116], [-22.386, -13.282, 22.116], [-16.055, -12.373, 22.116], [-13.213, -8.736, 22.116], [-18.896, -16.009, 22.116], [-20.028, -10.264, 24.473], [-17.186, -6.627, 24.473], [-22.87, -13.9, 24.473], [-16.538, -12.991, 24.473], [-13.696, -9.355, 24.473], [-19.38, -16.627, 24.473], [-19.221, -12.827, 24.473], [-16.379, -9.191, 24.473], [-22.062, -16.464, 24.473], [-22.71, -10.1, 24.473], [-19.869, -6.464, 24.473], [-25.552, -13.736, 24.473], [-18.607, -8.446, 25.898], [-15.765, -4.809, 25.898], [-21.449, -12.082, 25.898], [-15.117, -11.173, 25.898], [-12.275, -7.536, 25.898], [-17.959, -14.809, 25.898], [-17.8, -11.009, 25.898], [-14.958, -7.373, 25.898], [-20.641, -14.645, 25.898], [-21.29, -8.282, 25.898], [-18.448, -4.645, 25.898], [-24.131, -11.918, 25.898]]}, "structure_relaxed_by_DFT": {"cell_angstrom": [[-6.98, 5.455, 0.0], [-8.525, -10.909, 0.0], [0.0, 0.0, 31.398]], "elements": ["O", "O", "O", "O", "O", "O", "O", "O", "O", "Li", "Li", "Li", "Li", "Li", "Li", "Nb", "Nb", "Nb", "Nb", "Nb", "Nb", "O", "O", "O", "O", "O", "O", "O", "O", "O", "O", "O", "O", "O", "O", "O", "O", "O", "O", "Li", "Li", "Li", "Li", "Li", "Li", "Nb", "Nb", "Nb", "Nb", "Nb", "Nb", "O", "O", "O", "O", "O", "O", "O", "O", "O", "O", "O", "O", "O", "O", "O", "O", "O", "O", "Li", "Li", "Li", "Li", "Li", "Li", "Nb", "Nb", "Nb", "Nb", "Nb", "Nb", "O", "O", "O", "O", "O", "O", "O", "O", "O", "O", "O", "O", "O", "O", "O", "O", "O", "O", "Li", "Li", "Li", "Li", "Li", "Li", "Nb", "Nb", "Nb", "Nb", "Nb", "Nb", "O", "O", "O", "O", "O", "O", "O", "O", "O", "Ga", "Ga", "Ga", "Ga", "Ga", "Ga", "Ga", "Ga", "Ga", "Ga", "Ga", "Ga", "Ga", "Ga", "Ga", "Ga", "Ga", "Ga", "Ga", "Ga", "Ga", "Ga", "Ga", "Ga", "Ga", "Ga", "Ga", "Ga", "Ga", "Ga", "Ga", "Ga", "Ga", "Ga", "Ga", "Ga", "Ga", "Ga", "Ga", "Ga", "Ga", "Ga", "Ga", "Ga", "Ga", "Ga", "Ga", "Ga", "Ga", "Ga", "Ga", "Ga", "Ga", "Ga", "Ga", "Ga", "Ga", "Ga", "Ga", "Ga", "Ga", "Ga", "Ga", "Ga", "Ga", "Ga", "Ga", "Ga", "Ga", "Ga", "Ga", "Ga"], "positions_angstrom": [[-12.643, -4.038, 5.5], [-4.633, 1.416, 5.5], [-5.148, -4.038, 5.5], [-9.131, -0.36, 5.59], [-9.646, -5.815, 5.59], [-1.636, -0.36, 5.59], [-7.847, -7.826, 5.725], [-6.816, 3.083, 5.725], [-7.332, -2.372, 5.725], [-8.387, -10.443, 6.167], [-7.357, 0.466, 6.167], [-7.872, -4.988, 6.167], [-11.512, -5.349, 6.216], [-3.502, 0.106, 6.216], [-10.997, 0.106, 6.216], [-9.098, -1.906, 6.498], [-9.613, -7.36, 6.498], [-1.603, -1.906, 6.498], [-13.027, -2.584, 6.416], [-5.017, 2.871, 6.416], [-5.532, -2.584, 6.416], [-11.084, -1.994, 6.51], [-11.599, -7.449, 6.51], [-3.589, -1.994, 6.51], [-6.34, -5.956, 7.259], [-13.835, -5.956, 7.259], [-5.825, -0.501, 7.259], [-8.891, -3.874, 7.388], [-9.406, -9.328, 7.388], [-8.376, 1.581, 7.388], [-8.597, -1.205, 8.132], [-9.112, -6.659, 8.132], [-1.102, -1.205, 8.132], [-13.429, -3.222, 8.112], [-5.418, 2.232, 8.112], [-5.934, -3.222, 8.112], [-11.375, -4.878, 8.302], [-3.365, 0.577, 8.302], [-3.88, -4.878, 8.302], [-11.607, -2.791, 9.195], [-3.597, 2.664, 9.195], [-4.112, -2.791, 9.195], [-8.176, -8.136, 9.07], [-7.146, 2.773, 9.07], [-7.661, -2.682, 9.07], [-13.389, -5.2, 8.887], [-5.379, 0.254, 8.887], [-5.894, -5.2, 8.887], [-9.587, -4.782, 8.903], [-1.577, 0.672, 8.903], [-9.072, 0.672, 8.903], [-8.118, -10.308, 9.646], [-7.087, 0.601, 9.646], [-7.602, -4.854, 9.646], [-9.742, -3.182, 9.888], [-10.257, -8.636, 9.888], [-9.227, 2.273, 9.888], [-5.348, -6.616, 9.973], [-12.843, -6.616, 9.973], [-4.833, -1.161, 9.973], [-12.646, -3.861, 10.563], [-4.614, 1.565, 10.568], [-5.117, -3.891, 10.557], [-9.457, -0.452, 10.645], [-10.028, -5.875, 10.638], [-2.0, -0.424, 10.639], [-7.883, -7.536, 10.945], [-6.828, 3.323, 10.908], [-7.33, -2.15, 10.927], [-15.485, -5.305, 11.456], [-7.357, 0.018, 11.402], [-7.922, -5.292, 11.544], [-11.849, -5.439, 11.436], [-3.854, 0.023, 11.515], [-4.269, -5.395, 11.495], [-9.316, -2.134, 11.567], [-9.887, -7.514, 11.617], [-1.812, -2.059, 11.56], [-13.104, -2.341, 11.551], [-5.103, 2.994, 11.648], [-5.579, -2.416, 11.622], [-11.119, -2.122, 12.152], [-11.692, -7.54, 12.249], [-3.592, -2.164, 12.207], [-6.221, -5.867, 12.483], [-13.837, -5.91, 12.376], [-5.716, -0.473, 12.39], [-8.8, -3.857, 12.581], [-9.411, -9.291, 12.491], [-8.26, 1.524, 12.409], [-8.674, -1.244, 13.197], [-9.218, -6.586, 13.216], [-1.16, -1.178, 13.172], [-13.466, -3.098, 13.271], [-5.587, 2.229, 13.293], [-5.938, -3.187, 13.299], [-11.449, -4.835, 13.508], [-3.426, 0.6, 13.445], [-3.793, -4.75, 13.572], [-11.57, -2.676, 13.923], [-12.103, -7.952, 14.392], [-4.011, -2.69, 14.122], [-8.296, -8.075, 14.106], [-7.166, 3.063, 14.316], [-7.683, -2.651, 14.108], [-13.49, -5.05, 13.963], [-5.375, 0.21, 14.141], [-5.723, -5.186, 14.171], [-9.666, -4.768, 14.061], [-1.643, 0.644, 13.981], [-8.884, 0.597, 13.854], [-15.178, -4.722, 14.627], [-7.118, 0.012, 14.732], [-7.528, -4.8, 14.927], [-9.977, -3.151, 14.994], [-10.413, -8.777, 15.139], [-8.714, 1.915, 15.189], [-5.024, -6.637, 15.05], [-13.069, -6.379, 15.198], [-4.618, -1.154, 15.145], [-20.329, -9.331, 16.635], [-17.078, -6.296, 16.603], [-22.591, -14.046, 16.719], [-17.182, -12.209, 17.844], [-13.635, -9.173, 16.674], [-18.931, -16.682, 16.68], [-19.25, -12.948, 16.464], [-16.514, -9.106, 17.013], [-21.668, -16.578, 17.066], [-22.782, -10.069, 16.907], [-19.904, -6.427, 17.087], [-25.338, -13.797, 16.937], [-18.51, -8.257, 18.261], [-15.594, -4.82, 18.26], [-21.436, -12.076, 18.17], [-15.044, -10.864, 18.236], [-12.105, -7.646, 18.28], [-17.849, -14.782, 18.269], [-19.205, -10.794, 18.39], [-14.924, -7.346, 18.235], [-20.403, -14.613, 18.257], [-21.867, -8.017, 18.319], [-18.364, -4.664, 18.319], [-23.989, -11.966, 18.352], [-18.286, -11.637, 20.669], [-15.445, -8.0, 20.669], [-21.128, -15.273, 20.669], [-21.776, -8.909, 20.669], [-18.935, -5.273, 20.669], [-24.618, -12.546, 20.669], [-20.969, -11.473, 20.669], [-18.127, -7.836, 20.669], [-23.811, -15.109, 20.669], [-17.479, -14.2, 20.669], [-14.637, -10.564, 20.669], [-20.321, -17.837, 20.669], [-16.866, -9.818, 22.094], [-14.024, -6.182, 22.094], [-19.707, -13.455, 22.094], [-20.356, -7.091, 22.094], [-17.514, -3.455, 22.094], [-23.197, -10.728, 22.094], [-19.548, -9.655, 22.094], [-16.706, -6.018, 22.094], [-22.39, -13.291, 22.094], [-16.058, -12.382, 22.094], [-13.216, -8.746, 22.094], [-18.9, -16.018, 22.094], [-20.031, -10.273, 24.451], [-17.19, -6.637, 24.451], [-22.873, -13.909, 24.451], [-16.541, -13.0, 24.451], [-13.7, -9.364, 24.451], [-19.383, -16.637, 24.451], [-19.224, -12.836, 24.451], [-16.382, -9.2, 24.451], [-22.066, -16.473, 24.451], [-22.714, -10.109, 24.451], [-19.872, -6.473, 24.451], [-25.556, -13.746, 24.451], [-18.61, -8.455, 25.876], [-15.769, -4.818, 25.876], [-21.452, -12.091, 25.876], [-15.12, -11.182, 25.876], [-12.279, -7.546, 25.876], [-17.962, -14.818, 25.876], [-17.803, -11.018, 25.876], [-14.961, -7.382, 25.876], [-20.645, -14.655, 25.876], [-21.293, -8.291, 25.876], [-18.451, -4.655, 25.876], [-24.135, -11.927, 25.876]]}, "notes_on_the_results": {"warnings": ["Ga(010) is a costly face of α-Ga (1.32 J/m², against 0.75 for (100) by the same method), so it overstates how strongly gallium can hold."]}, "run_times": ["search of a film's placings with PET-MAD (192 atoms): 346 s on 16 vCPUs (AMD EPYC).", "r²SCAN+rVV10 relaxation of a slab, 5 runs (72 to 192 atoms): 100 to 867 s each on 16 vCPUs (AMD EPYC, Intel Xeon).", "r²SCAN+rVV10 levels of a slab (192 atoms): 171 s on 16 vCPUs (Intel Xeon)."]}